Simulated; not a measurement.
{"formula": "CaRuIrP2", "space_group": "P3_221", "property": "orbital make-up of the electronic states", "method": {"name": "r²SCAN, with Löwdin's projections of the states", "program": "our DFT code", "known_error": "In our tests on 61 crystals, our DFT code and VASP agreed within 0.05 eV on a centre and 1 point on a share nine times in ten, but another choice of orbitals often changes a share by 10 to 60% of itself, and typically moves a centre by 0.1 eV, or by 0.3 for an early metal's d and 0.7 for a metal's p."}, "notes": ["Our DFT code projects the states on free atoms' orbitals, made orthogonal by Löwdin's method, and our own script averages over energy, so counts and shares are approximate.", "A shell's centre is the mean energy of the middle 80% of its filled states, over all its element's atoms, and its marks are the means around their 10% and 90% points. Its count includes its share of the bonds, so a formally empty shell has one too.", "Energies are from the Fermi level, and states are counted down to −12 eV, or −17 for P 3p. A shell may have gaps between its marks, so its centre is a mean and needn't be a level. Weight in a distant band can pull a mark far out, and the centre too.", "Densities of states are of both spins, and are converged to about 5%, except beside narrow peaks and in dips. Those at the Fermi level are averaged over about 0.1 eV, so beside a steep edge they take in its tail.", "The rest of the states lies in shells that aren't named, such as most elements' outer s, or in no orbital, as between the atoms. Most metals' empty p shells aren't projected on, so their neighbours' counts and shares take in part of that weight.", "The empty d shell of Ca is projected on for the shares, and not for the counts.", "The d shell of Ca is wide enough to take in part of the neighbours' states, so its weight at the Fermi level can be too high.", "These states are calculated without spin–orbit coupling, which would split Ir 5d."], "values": {"filled_shells": {"Ru 4d": {"electrons_per_atom": 7.5, "centre_eV": -2.68, "lower_mark_eV": -5.8, "upper_mark_eV": -0.9}, "Ir 5d": {"electrons_per_atom": 8.1, "centre_eV": -3.74, "lower_mark_eV": -6.5, "upper_mark_eV": -1.5}, "P 3p": {"electrons_per_atom": 3.7, "centre_eV": -4.7, "lower_mark_eV": -6.8, "upper_mark_eV": -1.3}}, "states_at_the_fermi_level_per_eV_per_atom": 0.32, "mean_states_per_eV_per_atom_in_ranges_from_the_fermi_level": {"−1.5 to 0 eV": 0.56, "−0.3 to 0 eV": 0.21, "0 to 0.3 eV": 0.56, "0 to 1.5 eV": 0.28}, "shares_at_the_fermi_level_percent": {"Ru 4d": 28, "P 3p": 27, "Ir 5d": 20, "Ca 3d": 14, "the rest": 12}, "states_at_the_fermi_level_per_eV_per_atom_of_its_element": {"Ca 3d": 0.23, "Ru 4d": 0.45, "Ir 5d": 0.32, "P 3p": 0.21}}, "structure": {"cell": {"a": 6.608, "c": 6.989}, "sites": [["Ca", "3a", 0.396, 0, "2/3"], ["Ru", "3a", 0.8577, 0, "2/3"], ["Ir", "3b", 0.475, 0, "1/6"], ["P", "6c", 0.1079, 0.7756, 0.0401]], "relaxed_in": "r²SCAN", "starting_structure": "a calculated one, made by putting other elements into a structure from the Materials Project or the Crystallography Open Database and relaxing it with the learned potential PET-OMat"}, "ground_state": {"method": "r²SCAN", "program": "our DFT code", "energy_above_hull_meV_per_atom": 43, "magnetic_order": "none"}, "notes_on_the_results": {"notes": ["Within 1.5 eV of the Fermi level the density of states, per eV and atom and averaged over about 0.1 eV, is highest (0.98) at −1.25 eV. Unaveraged, it is under 0.002, as in a gap or a very light band, from about +0.42 to +1.02 eV."]}, "run_times": {"this_property": ["Our DFT code, r²SCAN single point with density of states, 2 runs (15 atoms, 180 k-points, 1,440-point k-mesh for the density of states): 51 to 59 s each on 16 vCPUs (AMD EPYC).", "Of these, the runs added for the analysis of the shells (methods run: r²SCAN) used 14 vCPU-minutes.", "Of these, the runs added for the analysis of the Fermi level (methods run: r²SCAN) used 16 vCPU-minutes.", "A calculation may also rest on runs that weren't added for it."]}}